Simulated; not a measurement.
{"formula": "GaNpO4(OH)2", "space_group": "P-1", "property": "orbital make-up of the electronic states", "method": {"name": "r²SCAN, with Löwdin's projections of the states", "program": "our DFT code", "known_error": "In our tests on 61 crystals, our DFT code and VASP agreed within 0.05 eV on a centre and 1 point on a share nine times in ten, but another choice of orbitals often changes a share by 10 to 60% of itself, and typically moves a centre by 0.1 eV, or by 0.3 for an early metal's d and 0.7 for a metal's p."}, "notes": ["Our DFT code projects the states on free atoms' orbitals, made orthogonal by Löwdin's method, and our own script averages over energy, so counts and shares are approximate.", "A shell's centre is the mean energy of the middle 80% of its filled states, over all its element's atoms, and its marks are the means around their 10% and 90% points. Its count includes its share of the bonds, so a formally empty shell has one too.", "What a shell has below the lowest energy that is counted, as in the 2s bands of N, O and F, is left out, so its count can be short.", "Energies are from the valence-band top, and states are counted down to −12 eV, or −17 for Ga 4s. A shell may have gaps between its marks, so its centre is a mean and needn't be a level. Weight in a distant band can pull a mark far out, and the centre too.", "In reality the 5f states of Np are much changed by spin–orbit coupling and by correlation, which are left out, so their figures are only a rough guide.", "The shares of the highest filled and the lowest empty state are means over any states that are degenerate with them. Those within 0.3 eV can differ, since a flatter band nearby can outweigh that state.", "The rest of the states lies in shells that aren't named, such as most elements' outer s, or in no orbital, as between the atoms. Most metals' empty p shells aren't projected on, so their neighbours' counts and shares take in part of that weight.", "The d shell of Np is wide enough to take in part of the neighbours' states, so its weight in the filled states can be too high.", "The remaining notes are on the crystal's structure and ground state.", "Where empty 5f levels set the gap, that in r²SCAN can be far narrower than a hybrid functional's, and we haven't tested it against measurement.", "With spin–orbit coupling a gap in r²SCAN is usually too narrow, so it needn't be nearer the real one than the gap without."], "values": {"filled_shells": {"Ga 4s": {"electrons_per_atom": 0.5, "centre_eV": -6.62, "lower_mark_eV": -12.1, "upper_mark_eV": -4.1}, "Ga 4p": {"electrons_per_atom": 0.7, "centre_eV": -4.34, "lower_mark_eV": -6.1, "upper_mark_eV": -2.2}, "Np 6d": {"electrons_per_atom": 1.7, "centre_eV": -3.62, "lower_mark_eV": -5.5, "upper_mark_eV": -2.2}, "Np 5f": {"electrons_per_atom": 3.5, "centre_eV": -2.22, "lower_mark_eV": -3.9, "upper_mark_eV": -0.7}, "O 2p": {"electrons_per_atom": 4.6, "centre_eV": -2.71, "lower_mark_eV": -5.6, "upper_mark_eV": -0.8}, "H 1s": {"electrons_per_atom": 0.3, "centre_eV": -5.76, "lower_mark_eV": -6.6, "upper_mark_eV": -3.8}}, "shares_within_0.3_eV_of_the_valence_band_top_percent": {"O 2p": 80, "Np 5f": 14, "the rest": 5}, "shares_within_0.3_eV_of_the_conduction_band_bottom_percent": {"Np 5f": 99, "O 2p": 1}, "shares_of_the_highest_filled_state_percent": {"O 2p": 77, "Np 5f": 18, "the rest": 5}, "shares_of_the_lowest_empty_state_percent": {"Np 5f": 100}}, "structure": {"cell": {"a": 4.95, "b": 5.015, "c": 5.457, "alpha": 62.92, "beta": 89.58, "gamma": 64.39}, "sites": [["Ga", "1a", 0, 0, 0], ["Np", "1f", 0.5, 0, 0.5], ["O", "2i", 0.0753, 0.544, 0.2281], ["O", "2i", 0.2577, 0.8593, 0.7449], ["O", "2i", 0.372, 0.8802, 0.2554], ["H", "2i", 0.111, 0.4718, 0.7901]], "relaxed_in": "r²SCAN", "starting_structure": "a calculated one from the Alexandria database"}, "ground_state": {"method": "r²SCAN", "program": "our DFT code", "energy_above_hull_meV_per_atom": 84, "magnetic_order": "none"}, "run_times": {"this_property": ["Our DFT code, r²SCAN single point with density of states (10 atoms, 252 k-points, 2,184-point k-mesh for the density of states): 50 s on 16 vCPUs (Intel Xeon)."]}}